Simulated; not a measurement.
{"formula": "Sr18Co12O35", "space_group": "P1", "property": "orbital make-up of the electronic states", "method": {"name": "r²SCAN+U (U = 2.3 eV on Co), with Löwdin's projections of the states", "program": "our DFT code", "known_error": "In our tests on eleven compounds of Cr to Ni, VASP's U, which acts on other orbitals than our DFT code's, gave the d states 1 to 9 points more of the valence edge, in one made the lowest empty state another band's, and moved the d states' centre up by up to 0.4 eV and the anion's p down by up to 0.6 in the five where those were compared, while another choice of orbitals often changes a share by 10 to 60% of itself."}, "notes": ["Our DFT code projects the states on free atoms' orbitals, made orthogonal by Löwdin's method, and our own script averages over energy, so counts and shares are approximate.", "A shell's centre is the mean energy of the middle 80% of its filled states, over all its element's atoms, and its marks are the means around their 10% and 90% points. Its count includes its share of the bonds, so a formally empty shell has one too.", "What a shell has below the lowest energy that is counted, as in the 2s bands of N, O and F, is left out, so its count can be short.", "Energies are from the valence-band top, and states are counted down to −12 eV. A shell may have gaps between its marks, so its centre is a mean and needn't be a level. Weight in a distant band can pull a mark far out, and the centre too.", "The U lowers the filled states of the shell that it acts on and raises the empty ones, so these figures depend on its size.", "The shares of the highest filled and the lowest empty state are means over any states that are degenerate with them. Those within 0.3 eV can differ, since a flatter band nearby can outweigh that state.", "The rest of the states lies in shells that aren't named, such as most elements' outer s, or in no orbital, as between the atoms. Most metals' empty p shells aren't projected on, so their neighbours' counts and shares take in part of that weight.", "The empty d shell of Sr is projected on for the shares, and not for the counts.", "The d shell of Sr is wide enough to take in part of the neighbours' states, so its weight in the filled states can be too high.", "The remaining notes are on the crystal's structure and ground state.", "In our tests on oxides, the gap in r²SCAN with a U missed measured ones by 0.5 eV on average, and was about as often too wide as too narrow.", "r²SCAN+U can choose the wrong magnetic order, or give one to a crystal that really has none.", "With a U, an order of the d orbitals can distort a crystal far more than it really does."], "caution": "The crystal's structure or ground state is in some doubt; see the notes after the results.", "values": {"filled_shells": {"Co 3d": {"electrons_per_atom": 6.9, "centre_eV": -4.63, "lower_mark_eV": -6.9, "upper_mark_eV": -1.2}, "O 2p": {"electrons_per_atom": 5.2, "centre_eV": -2.64, "lower_mark_eV": -5.2, "upper_mark_eV": -1.1}}, "shares_within_0.3_eV_of_the_valence_band_top_percent": {"O 2p": 60, "Co 3d": 34, "Sr 4d": 2, "the rest": 3}, "shares_within_0.3_eV_of_the_conduction_band_bottom_percent": {"Co 3d": 77, "O 2p": 18, "Sr 4d": 3, "the rest": 2}, "shares_of_the_highest_filled_state_percent": {"O 2p": 69, "Co 3d": 25, "Sr 4d": 2, "the rest": 4}, "shares_of_the_lowest_empty_state_percent": {"Co 3d": 75, "O 2p": 20, "Sr 4d": 2, "the rest": 3}}, "structure": {"cell": {"a": 7.645, "b": 11.918, "c": 11.923, "alpha": 118.84, "beta": 99.23, "gamma": 99.17}, "sites": [["Sr", "1a", 0, 0, 0], ["Sr", "1a", 0.0014, 0.6366, 0.3585], ["Sr", "1a", 0.1593, 0.9724, 0.6923], ["Sr", "1a", 0.1639, 0.3377, 0.3346], ["Sr", "1a", 0.1668, 0.1669, 0.527], ["Sr", "1a", 0.3182, 0.4733, 0.8344], ["Sr", "1a", 0.3265, 0.2919, 0.0352], ["Sr", "1a", 0.329, 0.6714, 0.649], ["Sr", "1a", 0.4907, 0.8054, 0.1654], ["Sr", "1a", 0.4958, 0.6364, 0.3592], ["Sr", "1a", 0.5016, 0.0032, 0.0016], ["Sr", "1a", 0.6705, 0.3341, 0.3354], ["Sr", "1a", 0.6718, 0.9733, 0.6915], ["Sr", "1a", 0.6804, 0.167, 0.5276], ["Sr", "1a", 0.8294, 0.6691, 0.6472], ["Sr", "1a", 0.8355, 0.4732, 0.8338], ["Sr", "1a", 0.8368, 0.2912, 0.0336], ["Sr", "1a", 0.9942, 0.8047, 0.1644], ["Co", "1a", 0.1645, 0.5532, 0.1056], ["Co", "1a", 0.167, 0.7464, 0.9184], ["Co", "1a", 0.3306, 0.8856, 0.4406], ["Co", "1a", 0.3331, 0.0845, 0.25], ["Co", "1a", 0.4966, 0.2162, 0.7725], ["Co", "1a", 0.4976, 0.4163, 0.5769], ["Co", "1a", 0.6662, 0.5444, 0.1213], ["Co", "1a", 0.6665, 0.7643, 0.9052], ["Co", "1a", 0.8308, 0.8827, 0.439], ["Co", "1a", 0.8322, 0.0814, 0.2452], ["Co", "1a", 0.9981, 0.2146, 0.7736], ["Co", "1a", 0.9989, 0.4143, 0.578], ["O", "1a", 0.003, 0.5212, 0.4826], ["O", "1a", 0.0048, 0.1179, 0.8808], ["O", "1a", 0.0074, 0.3337, 0.6958], ["O", "1a", 0.0693, 0.0614, 0.2626], ["O", "1a", 0.0687, 0.903, 0.4205], ["O", "1a", 0.1517, 0.6307, 0.9785], ["O", "1a", 0.1593, 0.8221, 0.813], ["O", "1a", 0.1613, 0.4511, 0.1955], ["O", "1a", 0.2496, 0.2412, 0.8007], ["O", "1a", 0.2523, 0.7421, 0.2657], ["O", "1a", 0.2526, 0.9091, 0.0947], ["O", "1a", 0.2543, 0.4409, 0.6072], ["O", "1a", 0.328, 0.7912, 0.534], ["O", "1a", 0.3327, 0.1737, 0.1518], ["O", "1a", 0.411, 0.0583, 0.5931], ["O", "1a", 0.4114, 0.2243, 0.4235], ["O", "1a", 0.4195, 0.5303, 0.0697], ["O", "1a", 0.4231, 0.7113, 0.8913], ["O", "1a", 0.498, 0.518, 0.4837], ["O", "1a", 0.501, 0.1352, 0.8776], ["O", "1a", 0.514, 0.3383, 0.7161], ["O", "1a", 0.5933, 0.903, 0.4228], ["O", "1a", 0.594, 0.0629, 0.2639], ["O", "1a", 0.6575, 0.8439, 0.8014], ["O", "1a", 0.6605, 0.4406, 0.2008], ["O", "1a", 0.7434, 0.7245, 0.251], ["O", "1a", 0.7435, 0.8946, 0.0853], ["O", "1a", 0.7688, 0.4393, 0.6052], ["O", "1a", 0.7714, 0.2391, 0.7997], ["O", "1a", 0.8272, 0.1696, 0.1443], ["O", "1a", 0.8309, 0.7843, 0.5297], ["O", "1a", 0.877, 0.7119, 0.8908], ["O", "1a", 0.8796, 0.5303, 0.069], ["O", "1a", 0.9175, 0.059, 0.6025], ["O", "1a", 0.9179, 0.2441, 0.4217]], "relaxed_in": "r²SCAN+U (U = 2.3 eV on Co)", "starting_structure": "a calculated one from the Materials Project"}, "ground_state": {"method": "r²SCAN+U", "program": "our DFT code", "energy_above_hull_meV_per_atom": 18, "magnetic_order": "ferrimagnetic", "kind_of_order_is_decided_in_this_method": false}, "notes_on_the_results": {"notes": ["The remaining notes are on the crystal's structure and ground state.", "The crystal's relaxation began in space group Cm with 65 atoms in the primitive cell, and didn't keep that symmetry.", "The magnetic order is undecided, since the lowest states are too close to rank with confidence. Its opposed Co moments are equal, as in an antiferromagnet, and it counts as ferrimagnetic only because no symmetry relates their sites.", "Against the structure on which the magnetic orders were first compared, the lowest one's relaxation shifts atoms by up to 0.19 Å.", "The electrons with a U may settle in several states, and this is the lowest that a search found in this cell."]}, "run_times": {"this_property": ["Our DFT code, r²SCAN+U single point with density of states, 2 runs (65 atoms, 36 k-points, 288-point k-mesh for the density of states, spin-polarised): 85 to 94 min each on 16 vCPUs (Intel Xeon).", "Of these, the runs added for the analysis of the shells (methods run: r²SCAN+U) used 23 vCPU-hours.", "Of these, the runs added for the analysis of the band edges (methods run: r²SCAN+U) used 25 vCPU-hours.", "A calculation may also rest on runs that weren't added for it."]}}